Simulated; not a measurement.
{"formula": "C15H17N3OS", "space_group": "P-1", "property": "refractive index and optical absorption", "method": {"name": "r²SCAN+rVV10 by independent particles, moved to HSE06's gap, without excitons, local fields, phonons or spin–orbit coupling", "program": "dft", "known_error": "In our tests on three crystals of molecules or rare-gas atoms the refractive index was 6 to 9% too high, partly because their relaxed cells are denser than the measured ones."}, "notes": ["Local fields, which are strong in a molecule or a molecular ion, would lower the index most along its bonds, and can halve the birefringence, though they hardly changed a carbonate's.", "The onsets rest on HSE06's gap, which is too narrow in such crystals, and leave out excitons, which lower a real edge and so take back much of that error, or reverse it. In our two tests, that gap lay 0.3 and 0.4 eV above the measured edge of absorption.", "Coordinates of k are in the reciprocal axes of the conventional cell.", "The remaining notes are on the crystal's structure and ground state.", "In a crystal of molecules, the gap in r²SCAN+rVV10 was typically 35 to 45% narrower than by G₀W₀ in our tests."], "values": {"refractive_index_at_long_wavelengths": 1.82, "electronic_permittivity": 3.29, "refractive_index_at_589_nm": 1.88, "refractive_index_at_589_nm_by_polarisation": {"at 43° from c": 1.56, "at 23° from a": 1.88, "at 43° from b": 2.17}, "birefringence_at_long_wavelengths": 0.502, "birefringence_at_589_nm": 0.61, "abbe_number": 14, "onset_of_direct_absorption_at_1_per_μm_eV": 3.4, "onset_above_band_gap_eV": 0.01, "onset_of_direct_absorption_at_10_per_μm_eV": 3.41, "direct_absorption_at_589_nm_per_μm": 0, "efficiency_of_an_ideal_solar_cell_0.5_μm_thick_by_direct_absorption_percent": 1.7}, "structure": {"cell": {"a": 5.576, "b": 9.771, "c": 12.614, "alpha": 86.18, "beta": 85.51, "gamma": 83.59}, "sites": [["C", "2i", 0.03, 0.158, 0.0687], ["C", "2i", 0.0096, 0.7268, 0.0093], ["C", "2i", 0.072, 0.4185, 0.863], ["C", "2i", 0.102, 0.9295, 0.2147], ["C", "2i", 0.123, 0.9915, 0.7863], ["C", "2i", 0.1613, 0.3955, 0.2346], ["C", "2i", 0.1579, 0.8795, 0.8584], ["C", "2i", 0.1642, 0.2694, 0.4198], ["C", "2i", 0.2269, 0.6485, 0.0267], ["C", "2i", 0.2468, 0.2712, 0.3011], ["C", "2i", 0.2465, 0.1279, 0.4709], ["C", "2i", 0.2547, 0.0803, 0.0729], ["C", "2i", 0.2926, 0.967, 0.1447], ["C", "2i", 0.264, 0.3828, 0.4748], ["C", "2i", 0.3529, 0.7463, 0.2958], ["H", "2i", 0.0348, 0.7149, 0.5721], ["H", "2i", 0.1795, 0.0453, 0.431], ["H", "2i", 0.1877, 0.1814, 0.2671], ["H", "2i", 0.1828, 0.1204, 0.5549], ["H", "2i", 0.2116, 0.3778, 0.5601], ["H", "2i", 0.1989, 0.4852, 0.4419], ["H", "2i", 0.2696, 1.0201, 0.7306], ["H", "2i", 0.3342, 0.8204, 0.8585], ["H", "2i", 0.3283, 0.6596, 0.3527], ["H", "2i", 0.4026, 0.1092, 0.0184], ["H", "2i", 0.409, 0.6501, 0.9915], ["H", "2i", 0.4318, 0.7088, 0.2197], ["H", "2i", 0.4444, 0.1112, 0.4652], ["H", "2i", 0.4448, 0.2603, 0.2916], ["H", "2i", 0.4687, 0.9079, 0.1442], ["H", "2i", 0.4749, 0.8124, 0.3263], ["H", "2i", 0.462, 0.3715, 0.4646], ["O", "2i", 0.1186, 0.8186, 0.2861], ["N", "2i", 0.1771, 0.316, 0.9208], ["N", "2i", 0.1705, 0.5561, 0.1086], ["N", "2i", 0.3022, 0.4531, 0.1621], ["S", "2i", 0.1444, 0.5349, 0.7591]], "relaxed_in": "r²SCAN+rVV10", "starting_structure": "a measured one from the Crystallography Open Database"}, "ground_state": {"method": "r²SCAN+rVV10", "program": "dft", "energy_above_hull_meV_per_atom": 213, "magnetic_order": "none"}, "notes_on_the_results": {"notes": ["Every transition is moved up by 0.72 eV, which makes the least direct gap 3.40 eV, as in HSE06. That is also its band gap, to within 0.02 eV.", "The transition across r²SCAN+rVV10's least direct gap, at the zone-boundary point k = (0.5, 0.5, 0.5), is allowed: its Kane energy 2|p|²/m is 1.13 eV, as a mean over polarisations.", "Some polarisation reaches 1 per μm at 3.40 eV, and at 4.17 eV all of them do, a spread of 0.76 eV. The first polarisation lies at 36° from b and the last at 39° from a, 76° apart.", "Up to 10 eV, the mean ε₂, smoothed by 0.1 eV, has 6 peaks, of which the lowest in energy and the most prominent are 1.6 at 3.5 eV, 3.0 at 4.8 eV, 2.4 at 5.5 eV and 2.1 at 6.4 eV.", "The remaining notes are on the crystal's structure and ground state.", "Its volume ends 8% smaller than in the measured structure from which it began. The calculation leaves out thermal and zero-point expansion."]}, "run_times": {"this_property": ["HSE06 single point with band energies (74 atoms, 16 k-points, bands at 7 k-points): 81 s on 32 vCPUs (Intel Xeon).", "r²SCAN+rVV10 single point with independent-particle optics (74 atoms, 24 k-points, 12-point k-mesh for the optics, 274 bands, k·p interpolation between the k-points): 1.7 min on 16 vCPUs (AMD EPYC).", "r²SCAN+rVV10 single point with independent-particle optics (74 atoms, 24 k-points, 1 k-point for the optics, 101 empty bands): 39 s on 16 vCPUs (Intel Xeon).", "Together these used 81 vCPU-minutes."]}}